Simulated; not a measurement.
{"formula": "LiCmW2O8", "space_group": "P-1", "property": "band gap", "method": {"name": "HSE06, without phonons or spin–orbit coupling, but for the values that name the coupling", "program": "dft", "known_error": "We have no test on such magnets, and in our tests on four magnetic dioxides of actinides HSE06 missed the measured gap by 0.3 eV on average."}, "notes": ["HSE06's band edges were sought on its k-mesh, at points where the ground state's bands lie at or near their edges, and where its own levels pointed to a narrower gap. So a place that symmetry doesn't fix is usually taken from those bands, and is only rough.", "That is with the moments along c, and is only an estimate, since a magnet's band edges may be other states in the two methods.", "Coordinates of k are in the reciprocal axes of the conventional cell.", "The remaining notes are on the crystal's structure and ground state.", "Nearly all the compounds of Cm from which the hull is built are copies of like elements' compounds, so a missing competing phase is likelier than usual.", "r²SCAN can choose the wrong magnetic order, or give one to a crystal that really has none."], "structure": {"cell": {"a": 7.064, "b": 7.337, "c": 7.453, "alpha": 114.5, "beta": 115.31, "gamma": 91.19}, "sites": [["Li", "2i", 0.2463, 0.3278, 0.499], ["Cm", "2i", 0.3192, 0.7127, 0.0409], ["W", "2i", 0.1448, 0.1013, 0.789], ["W", "2i", 0.2426, 0.7051, 0.4727], ["O", "2i", 0.0151, 0.1725, 0.4877], ["O", "2i", 0.052, 0.4641, 0.2507], ["O", "2i", 0.1145, 0.8285, 0.2388], ["O", "2i", 0.2106, 0.0108, 0.9867], ["O", "2i", 0.3207, 0.6364, 0.6936], ["O", "2i", 0.3198, 0.3575, 0.935], ["O", "2i", 0.3628, 0.0093, 0.6969], ["O", "2i", 0.4584, 0.6935, 0.4047]], "relaxed_in": "r²SCAN", "starting_structure": "a guess, made by putting other elements into another crystal's structure, with its cell estimated from like compounds, by learned potentials and a fit to DFT's volumes"}, "values": {"band_gap_eV": 4.64, "gap_type": "indirect", "valence_top_at": "zone-boundary point k = (0.5, −0.5, 0)", "conduction_bottom_at": "near k = (0.12, −0.21, 0.4)", "least_direct_gap_eV": 4.75, "least_direct_gap_at": "near k = (0.1, −0.26, 0.21)", "band_gap_with_spin_orbit_eV": 4.03}, "ground_state": {"method": "r²SCAN", "program": "dft", "energy_above_hull_meV_per_atom": 0, "band_gap_eV": 3.19, "band_gap_with_spin_orbit_eV": 2.57, "magnetic_order": "antiferromagnetic"}, "notes_on_the_results": {"notes": ["The gap with spin–orbit coupling is HSE06's, less the 0.61 eV that the coupling takes from the gap in r²SCAN on this structure."]}, "run_times": {"this_property": ["HSE06 single point with band energies (24 atoms, 3×3×3 k-mesh, bands at 10 k-points, spin-polarised): 13 min on 16 vCPUs (Intel Xeon)."]}}